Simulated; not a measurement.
{"formula": "SrCeP2", "space_group": "R-3m", "property": "electric field gradients and quadrupole couplings", "method": {"name": "r²SCAN+rVV10", "program": "dft", "known_error": "In our tests on 74 crystals, 83 quadrupole couplings of various elements lay typically 10% from the measured ones, and within 25% four times in five, though small ones can be far off."}, "notes": ["The gradients are for atoms at rest. Vzz is the tensor's principal value of largest size. A coupling is the size of eQVzz/h, for the isotope's tabulated quadrupole moment Q (Stone, IAEA, INDC(NDS)-0833, 2021).", "Spin–orbit coupling is left out, which can move the gradients at and beside Ce. In our tests it moved some heavy elements' by next to nothing, and Bi's in Bi₂Se₃ by over half.", "The remaining notes are on the crystal's structure and ground state.", "r²SCAN leaves the 4f electron of trivalent Ce at the Fermi level, which can make an insulator a metal. A partly filled 4f shell has several states in r²SCAN, and a calculation can end in one that is up to 0.1 eV per atom above the lowest."], "caution": "The crystal's structure or ground state is in some doubt; see the notes after the results.", "structure": {"cell": {"a": 4.206, "c": 20.731}, "sites": [["Sr", "3a", 0, 0, 0], ["Ce", "3b", 0, 0, 0.5], ["P", "6c", 0, 0, 0.2394]], "relaxed_in": "r²SCAN+rVV10", "starting_structure": "a calculated one from the Alexandria database"}, "values": {"sites": {"Sr": {"Vzz_1e21_V_per_m2": -2.3, "asymmetry": 0.0, "Vzz_axis": "along c", "isotope": "87Sr", "quadrupole_coupling_size_MHz": 17.0, "highest_NQR_line_MHz": 2.83}, "Ce": {"Vzz_1e21_V_per_m2": 5.89, "asymmetry": 0.0}, "P": {"Vzz_1e21_V_per_m2": 0.75, "asymmetry": 0.0}}}, "ground_state": {"method": "r²SCAN+rVV10", "program": "dft", "energy_above_hull_meV_per_atom": 0, "magnetic_order": "none"}, "notes_on_the_results": {"notes": ["The remaining notes are on the crystal's structure and ground state.", "At its size, the gap in r²SCAN+rVV10 is typically 20 to 40% too narrow, by our tests, and can be under half the real one.", "Its Ce comes out tetravalent, with no moment, which is doubtful in a compound without N, O, F or Cl: in our tests Ce was trivalent in all 30 such compounds that had a gap and a measured structure, though most of their formulas ask for that. So the real crystal, if it exists, may have moments on Ce, and then a narrower gap or none, whatever the method's usual error."]}, "run_times": {"this_property": ["r²SCAN+rVV10 single point with electric field gradients (4 atoms, 392 k-points): 20 s on 4 vCPUs (Intel Xeon)."]}}